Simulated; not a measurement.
{"formula": "InS", "space_group": "R-3m", "property": "relaxed structure and formation energy", "method": {"name": "r²SCAN", "program": "dft", "known_error": "On compounds other than oxides and halides in our tests, it missed measured formation enthalpies by 0.06 eV per atom and volumes by 1.6% on average. Its competing phases and elements may have used any of our builds. Put on one zero, their energies agreed within 0.13 meV per atom in nine of ten, but about one magnetic run in fifty ended in another state."}, "notes": ["A learned potential took the relaxation's first steps, and DFT finished it. No distortion of lower symmetry was looked for, except any that an order of spins or orbitals brings, so the crystal may be unstable against one.", "The hull is built from a list of measured and predicted phases of these elements, in the same method. Most of those were relaxed by a learned potential and then loosely by DFT, which in a few left the potential's cell as it was.", "A label such as In1 counts that element's sites, in the structure's order.", "The formation energy is relative to tetragonal In and orthorhombic S₈."], "caution": "Some of these results are doubtful; see the notes after them.", "structure": {"cell": {"a": 3.853, "c": 22.187}, "sites": [["In", "3a", 0, 0, 0], ["In", "3b", 0, 0, 0.5], ["S", "6c", 0, 0, 0.2322]], "relaxed_in": "r²SCAN", "before_relaxation": {"source": "a calculated one from the Alexandria database", "space_group": "R-3m", "cell": {"a": 3.896, "c": 22.067}, "sites": [["In", "3a", 0, 0, 0], ["In", "3b", 0, 0, 0.5], ["S", "6c", 0, 0, 0.233]]}}, "values": {"formation_energy_eV_per_atom": -0.6, "energy_above_hull_meV_per_atom": 107, "cohesive_energy_eV_per_atom": 3.28, "band_gap_eV": 0.38, "gap_is_direct": false, "least_direct_gap_eV": 1.13, "density_g_per_cm3": 5.13, "volume_Å3_per_atom": 23.77, "magnetic_order": "none", "dimensions_of_bonding": 3, "is_polar": false, "nearest_neighbours_Å": {"In–S": 2.66}, "neighbours": {"In1": "6 S at 3.16 Å", "In2": "6 S at 2.66 Å [InS₆ octahedron]", "S": "6 In (3 at 2.66 and 3 at 3.16 Å)"}, "shortest_distances_of_other_pairs_Å": {"In–In": 3.85}, "lowest_mixture_of_other_formulas": [{"formula": "In6S7", "space_group": "P2_1/m", "share_of_atoms": 0.65, "formation_energy_eV_per_atom": -0.707, "structure_is_from": "the Materials Project"}, {"formula": "In4S3", "space_group": "Pnnm", "share_of_atoms": 0.35, "formation_energy_eV_per_atom": -0.588, "structure_is_by_analogy": true}], "energy_above_that_mixture_meV_per_atom": 65}, "measured": ["Measured on InS (orthorhombic, Pnnm): band gap 2.07 eV (4.2 K).", "Measured on InS (orthorhombic, Pnnm): band gap 2.11 eV (single crystal, 10 K, optical absorption).", "Measured on InS (β, orthorhombic, Pnnm): band gap 2.07 eV (indirect).", "Measured on InS (Pnnm): density 5.18 g/cm³.", "Measured on InS (orthorhombic, Pnnm): density 5.2 g/cm³ (298 K).", "Measured on InS (Pnnm): formation enthalpy -138.1 kJ/mol, or -0.7157 eV/atom (298.15 K).", "Measured on InS (Pnnm): formation enthalpy -140 kJ/mol (298 K, thermochemical tables).", "Measured on InS (Pnnm): formation enthalpy -140.6 kJ/mol (298 K).", "Measured on InS (β, orthorhombic): smallest direct gap 2.58 eV.", "Measured on InS (orthorhombic, Pnnm): smallest direct gap 2.58 eV (single crystal, 10 K, optical absorption).", "Measured on InS (Pnnm): smallest direct gap 2.44 eV (single crystal, 300 K, optical measurements).", "Measured on InS (Pnnm): volume 23.29 Å³/atom (diffraction)."], "notes_on_the_results": {"notes": ["With a gap as narrow as this crystal's, r²SCAN can put the wrong valley lowest, as it does in Ge.", "Through its 6 S, each In shares edges with 12 In, and corners with 6 In (In–S–In 168°).", "The crystal lies 107 meV per atom above another structure of this formula, one built by analogy with a form of InSe, in space group P6_3/mmc. That structure has a formation energy of −0.707 eV per atom and 27.6 Å³ per atom, and is listed with 8 atoms in its primitive cell. On its own mesh of k-points, that structure's gap is 1.4 eV in r²SCAN.", "Another structure of this formula, a measured one (COD 1540925) in space group Pnnm, lies 102 meV per atom below the crystal.", "No moments survive from a start with parallel spins.", "The band gap is indirect, from the zone-boundary point k = (0, 0, 1.5) to the zone-boundary point k = (0.5, 0, 0.5). The least direct gap lies at the zone-boundary point k = (0, 0, 1.5). Here k is in the reciprocal axes of the conventional cell.", "In r²SCAN, a gap as narrow as this crystal's is often half the real one, or less."]}, "run_times": {"relaxation_and_ground_state": ["The learned potential PET-MAD, first guess at the structure, which DFT may not use (4 atoms): 13 s on 4 vCPUs (AMD EPYC).", "r²SCAN single point (4 atoms, 108 k-points, spin-polarised): 5 s on 4 vCPUs (Intel Xeon).", "r²SCAN relaxation, 2 runs (4 atoms): 7 s (242 k-points, 6 steps) and 12 s (400 k-points, 3 steps) on 4 vCPUs (Intel Xeon).", "r²SCAN single point with band energies, 3 runs (4 atoms, 256 k-points): from 3 s (bands at 38 k-points) to 8 s (bands at 154 k-points) on 4 vCPUs, summing to 17 s.", "Together these used 3.6 vCPU-minutes."]}}